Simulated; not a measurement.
{"material": "Ti2InC", "structure_type": "space group P6_3/mmc", "space_group": "P6_3/mmc (194)", "method": "Plane-wave PAW DFT, on a perfect, fully ordered crystal. r²SCAN, PBEsol and RPBE each relaxed it at 0 K within its space group, and searched its primitive cell for a lower electronic or magnetic state. Each keeps its own lattice. The main method is r²SCAN, whose lattice and moments any further method takes, with no such search. Spin–orbit coupling is left out unless it's named. The linearised Boltzmann equation was solved with harmonic phonons and their couplings from density-functional perturbation theory. It leaves out thermal expansion, anharmonicity, defects, and scattering by other electrons or by spins. A mean resistivity is that of the mean conductivity. A mean free path is the Fermi surface's ρλ over the resistivity, unless it's weighted by the current.", "lab_check": "This method missed its lab check. At room temperature the main method differed from the measured phonon-limited resistivities of 10 compounds by a factor of 1.6 on average (7 too low). Studies of one compound can differ by 70%. It differed from 16 less certain values, most of which include defects' resistance, by a factor of 1.9 on average (15 too low).", "conventional_cell_by_method": {"r²SCAN": {"a_A": 3.1316, "c_A": 14.1413}, "PBEsol": {"a_A": 3.1076, "c_A": 14.0328}, "RPBE": {"a_A": 3.1671, "c_A": 14.3439}}, "primitive_cell_in_r²SCAN": {"vectors_A": [[3.1316, 0.0, 0.0], [-1.5658, 2.7121, 0.0], [0.0, 0.0, 14.1413]], "fractional_sites": [["Ti", 0.3333, 0.6667, 0.5785], ["Ti", 0.6667, 0.3333, 0.0785], ["Ti", 0.6667, 0.3333, 0.4215], ["Ti", 0.3333, 0.6667, 0.9215], ["In", 0.3333, 0.6667, 0.25], ["In", 0.6667, 0.3333, 0.75], ["C", 0.0, 0.0, 0.0], ["C", 0.0, 0.0, 0.5]]}, "by_method": {"r²SCAN": {"resistivity_uohm_cm": {"295 K": {"along a": 8.54, "along c": 41.9, "mean": 11.6}, "373 K": {"along a": 11.6, "along c": 56.6, "mean": 15.8}, "673 K": {"along a": 23.0, "along c": 111.0, "mean": 31.3}}, "at_295_K": {"mean_free_path_nm": {"along a": 16.9, "along c": 18.4}, "current_weighted_mean_free_path_nm": {"along a": 18.6, "along c": 18.5}}, "on_the_0_K_Fermi_surface": {"electron_phonon_coupling": 0.134, "transport_coupling": {"along a": 0.158, "along c": 0.141}, "log_mean_phonon_meV": 30.9, "squared_plasma_energy_eV2": {"along a": 18.0, "along c": 3.3}}}, "PBEsol": {"resistivity_uohm_cm": {"295 K": {"along a": 8.22, "along c": 38.7, "mean": 11.1}, "373 K": {"along a": 11.1, "along c": 52.2, "mean": 15.1}, "673 K": {"along a": 22.3, "along c": 103.0, "mean": 30.1}}, "at_295_K": {"mean_free_path_nm": {"along a": 17.5, "along c": 18.9}, "current_weighted_mean_free_path_nm": {"along a": 19.2, "along c": 19.0}}, "on_the_0_K_Fermi_surface": {"electron_phonon_coupling": 0.125, "transport_coupling": {"along a": 0.144, "along c": 0.133}, "log_mean_phonon_meV": 30.6, "squared_plasma_energy_eV2": {"along a": 17.2, "along c": 3.38}}}, "RPBE": {"resistivity_uohm_cm": {"295 K": {"along a": 9.24, "along c": 45.7, "mean": 12.6}, "373 K": {"along a": 12.4, "along c": 61.2, "mean": 16.9}, "673 K": {"along a": 24.7, "along c": 119.0, "mean": 33.5}}, "at_295_K": {"mean_free_path_nm": {"along a": 16.3, "along c": 17.7}, "current_weighted_mean_free_path_nm": {"along a": 18.2, "along c": 17.9}}, "on_the_0_K_Fermi_surface": {"electron_phonon_coupling": 0.128, "transport_coupling": {"along a": 0.146, "along c": 0.136}, "log_mean_phonon_meV": 29.3, "squared_plasma_energy_eV2": {"along a": 15.7, "along c": 2.96}}}, "r²SCAN with spin–orbit coupling": {"resistivity_uohm_cm": {"295 K": {"along a": 8.61, "along c": 43.0, "mean": 11.7}, "373 K": {"along a": 11.7, "along c": 57.9, "mean": 15.9}, "673 K": {"along a": 23.2, "along c": 114.0, "mean": 31.6}}, "at_295_K": {"mean_free_path_nm": {"along a": 16.8, "along c": 18.2}, "current_weighted_mean_free_path_nm": {"along a": 18.4, "along c": 18.3}}, "on_the_0_K_Fermi_surface": {"electron_phonon_coupling": 0.135, "transport_coupling": {"along a": 0.158, "along c": 0.141}, "log_mean_phonon_meV": 30.9, "squared_plasma_energy_eV2": {"along a": 17.9, "along c": 3.23}}}}, "mean_resistivity_at_295_K": {"range_across_methods_as_percent_of_their_mean": 12.0, "over_copper's_in_the_same_functional": {"r²SCAN": 7.01, "PBEsol": 6.87, "RPBE": 6.75, "r²SCAN with spin–orbit coupling": 7.08}}, "convergence_in_r²SCAN_at_295_K": {"meshes": {"electrons": [20, 20, 4], "phonons": [5, 5, 1], "scattering": [20, 20, 8]}, "compared_with": "only a scattering mesh of half the divisions", "largest_change_of_the_resistivity_along_an_axis_percent": -0.5}, "run_times": ["r²SCAN relaxation of the crystal, with a search for lower electronic states, in the DFT code (8 atoms): 74 s on 32 vCPUs (AMD EPYC 9755).", "PBEsol relaxation of the crystal, with a search for lower electronic states, in the DFT code (8 atoms): 44 s on 32 vCPUs (Intel Xeon).", "RPBE relaxation of the crystal, with a search for lower electronic states, in the DFT code (8 atoms): 45 s on 32 vCPUs (AMD EPYC).", "r²SCAN phonons and phonon-limited resistivity, in the DFT code, 2 runs (8 atoms): 763 to 1,409 s each on 32 vCPUs (AMD EPYC 9755, Intel Xeon).", "PBEsol phonons and phonon-limited resistivity, in the DFT code, 2 runs (8 atoms): 48 to 76 s each on one H100.", "RPBE phonons and phonon-limited resistivity, in the DFT code (8 atoms): 365 s on 32 vCPUs (AMD EPYC).", "r²SCAN with spin–orbit coupling phonons and phonon-limited resistivity, in the DFT code, 2 runs (8 atoms): 169 to 210 s each on one H100.", "RPBE phonons and phonon-limited resistivity, in the DFT code (8 atoms): 51 s on one H100."]}